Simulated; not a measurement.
{"formula": "ZrF4·3H2O", "space_group": "P2_1/c", "property": "band gap under pressure", "method": {"name": "r²SCAN+rVV10, from cells of slightly less and more volume with the shape and atoms relaxed, at 0 K", "program": "dft", "known_error": "In our tests of r²SCAN on nine mostly stiff crystals without moments, the gap's dE/d ln V was on average 1.0 eV from the measured one and its dE/dP 7 meV per GPa, though a soft crystal's error per GPa can be many times that."}, "notes": ["Its molecules, chains or layers are only weakly bound to one another, so the modulus, and any slope per GPa, is rough.", "The remaining notes are on the crystal's structure and ground state.", "The gap in r²SCAN+rVV10 is typically 20 to 30% too narrow, by our tests."], "values": {"gap_slope_with_pressure_meV_per_GPa": -60.2, "gap_slope_with_log_volume_eV": 1.58, "least_direct_gap_slope_with_log_volume_eV": 1.77, "hydrostatic_bulk_modulus_GPa": 26.1}, "structure": {"cell": {"a": 6.767, "b": 10.172, "c": 7.671, "beta": 104.35}, "sites": [["Zr", "4e", 0.2408, 0.0419, 0.4635], ["O", "4e", 0.2632, 0.6321, 0.443], ["O", "4e", 0.2484, 0.6298, 0.7898], ["O", "4e", 0.2916, 0.245, 0.9911], ["H", "4e", 0.1171, 0.6178, 0.3907], ["H", "4e", 0.2322, 0.1951, 0.0754], ["H", "4e", 0.2697, 0.628, 0.6671], ["H", "4e", 0.2832, 0.1898, 0.8839], ["H", "4e", 0.2718, 0.7192, 0.8417], ["H", "4e", 0.3266, 0.5663, 0.3829], ["F", "4e", 0.0646, 0.6079, 0.0467], ["F", "4e", 0.1318, 0.1062, 0.2037], ["F", "4e", 0.2732, 0.087, 0.7281], ["F", "4e", 0.4833, 0.58, 0.1131]], "relaxed_in": "r²SCAN+rVV10", "starting_structure": "a calculated one from the Materials Project"}, "ground_state": {"method": "r²SCAN+rVV10", "program": "dft", "energy_above_hull_meV_per_atom": 0, "band_gap_eV": 5.96, "magnetic_order": "none"}, "notes_on_the_results": {"notes": ["With 2% less and more volume (steps of 0.02 in ln V), and the shape and atoms relaxed, the pressure changes by +0.56 and −0.48 GPa, which is a bulk modulus of 26.1 GPa. Each 1% of volume changes a by 0.09%, b by 0.52% and c by 0.13%, and the angles too.", "The r²SCAN+rVV10 gap changes by −32 meV when squeezed and by +31 meV when stretched, so dE/d ln V is 1.58 eV and dE/dP is −60.2 meV per GPa.", "The least direct gap changes by −36 meV when squeezed and by +35 meV when stretched, so its dE/d ln V is 1.77 eV and its dE/dP is −67.5 meV per GPa."]}, "run_times": {"this_property": ["r²SCAN+rVV10 relaxation in a fixed cell, 9 runs (56 atoms, 90 k-points): from 16 s (1 step) to 1.8 min (7 steps) on 16 vCPUs, summing to 11 min.", "r²SCAN+rVV10 single point with band energies, 3 runs (56 atoms, 20 k-points): from 18 s (bands at 30 k-points) to 22 s (bands at 29 k-points) on 16 vCPUs (Intel Xeon), summing to 58 s.", "Together these used 3.2 vCPU-hours."]}}